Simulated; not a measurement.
{"formula": "Cs2NaBiBr6", "space_group": "P2_1/c", "property": "band gap", "method": {"name": "HSE06, without phonons or spin–orbit coupling, but for the values that name the coupling", "program": "dft", "known_error": "In our tests on 56 compounds of Tl, Pb or Bi, HSE06 without spin–orbit coupling missed the measured gap by 0.5 eV on average, and was usually too wide."}, "notes": ["The change that spin–orbit coupling makes to the gap is from HSE06 made self-consistent with it.", "In our tests on 16 gaps under 4 eV, HSE06 with the coupling was 0.2 eV narrower than measured on average, and it can be 1 eV narrower in an ionic crystal.", "Coordinates of k are in the reciprocal axes of the conventional cell."], "structure": {"cell": {"a": 7.967, "b": 7.98, "c": 13.89, "beta": 124.82}, "sites": [["Cs", "4e", 0.2422, 0.0325, 0.7496], ["Na", "2a", 0, 0, 0], ["Bi", "2d", 0.5, 0, 0.5], ["Br", "4e", 0.1927, 0.2136, 0.4768], ["Br", "4e", 0.2678, 0.7148, 0.4805], ["Br", "4e", 0.2935, -0.004, 0.2517]], "relaxed_in": "r²SCAN+rVV10", "starting_structure": "a calculated one from the Alexandria database"}, "values": {"band_gap_eV": 3.96, "gap_type": "indirect", "valence_top_at": "Γ", "conduction_bottom_at": "zone-boundary point k = (0.5, 0, 0)", "least_direct_gap_eV": 4.15, "least_direct_gap_at": "zone-boundary point k = (0.5, 0, 0)", "band_gap_with_spin_orbit_eV": 3.14, "gap_type_with_spin_orbit": "direct, or nearly so", "least_direct_gap_with_spin_orbit_eV": 3.14}, "ground_state": {"method": "r²SCAN+rVV10", "program": "dft", "energy_above_hull_meV_per_atom": 5, "band_gap_eV": 3.55, "band_gap_with_spin_orbit_eV": 2.72, "magnetic_order": "none"}, "run_times": {"this_property": ["HSE06 single point with band energies, 2 runs (20 atoms, 8 k-points): 17 s (bands at 1 k-point) and 40 s (bands at 6 k-points) on 32 vCPUs (Intel Xeon).", "HSE06+SOC single point with band energies (20 atoms, 8 k-points, bands at 1 k-point): 2.0 min on 32 vCPUs (Intel Xeon).", "Together these used 94 vCPU-minutes."]}}